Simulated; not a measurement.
{"formula": "La3BeAlS7", "space_group": "P6_3", "property": "doping limits", "method": {"name": "r²SCAN supercells of the charged native defects, at one k-point, corrected for their size, and set against HSE06's band edges", "program": "VASP 6.6.1, with our DFT code for the band edges and the permittivity, and pydefect 0.10.1 for the correction", "known_error": "Where two crystals' limits differed by 0.75 eV or more, the one with the lower value had reached the higher measured carrier density in 26 of 26 p-type pairs, mostly against three oxides, and 36 of 47 n-type ones, and in wide gaps the limits can be too hopeful by 0.7 eV or more."}, "notes": ["The limits are from vacancies of La, Be, Al and S; interstitial La, Be, Al and S; the antisites S on La, S on Be, S on Al, La on S, Be on S, Al on S, Al on Be, Be on La and Be on Al. Net charges are in brackets, with any spin. With its electrons paired, each is taken at its usual charges, or, if it has none, at growing charges of both signs, up to one that is too great for it, and beyond 4 only as far as its ions' full charges lead. Unpaired electrons are tried where one of those states has a level for them. A listed state needn't be the defect's stable one anywhere in the gap, and at a high charge may include carriers that the host traps beside it. The supercell has 48 atoms, and its images lie 10.2 Å apart. There, at one mean-value k-point, away from Γ, VASP relaxed 163 defect structures with PBEsol, and then, with r²SCAN, each defect's best at each charge that it held. A relaxation stops, often at its first step in the second functional, once it is predicted to gain under 4 meV more in the first or 8 meV in the second, and that gain is counted. One that runs out of steps may have up to 50 meV left. The size correction (after Kumagai and Oba) uses a static permittivity of 16.6 to 19.7 by axis.", "A limit is the Fermi level at which the first of these native defects costs nothing, and says nothing of whether a dopant dissolves or is shallow.", "The remaining notes are on the crystal's structure and ground state.", "The gap in r²SCAN is typically 20 to 30% too narrow, by our tests."], "caution": "Some of these results are doubtful; see the notes after them.", "values": {"host_band_gap_eV": 3.01, "p_type_limit_above_valence_band_eV": 1.48, "n_type_limit_below_conduction_band_eV": 0.87, "growth_for_these_limits": "the best for each doping"}, "structure": {"cell": {"a": 10.198, "c": 5.989}, "sites": [["La", "6c", 0.1411, 0.3916, 0], ["Be", "2b", "1/3", "2/3", 0.4126], ["Al", "2a", 0, 0, 0.2956], ["S", "2b", "1/3", "2/3", 0.7633], ["S", "6c", 0.0785, 0.2153, 0.5527], ["S", "6c", 0.1125, 0.5925, 0.2845]], "relaxed_in": "r²SCAN", "starting_structure": "a calculated one from the Materials Project"}, "ground_state": {"method": "r²SCAN", "program": "our DFT code", "energy_above_hull_meV_per_atom": 66, "magnetic_order": "none"}, "notes_on_the_results": {"notes": ["Aligned by the mean electrostatic potential, HSE06's valence-band top lies 0.34 eV below r²SCAN's, and its conduction-band bottom 0.14 eV above r²SCAN's, whose gap is 2.53 eV with the supercell's settings. The chemical potentials are bounded by the crystal's competing phases, calculated in our DFT code with r²SCAN at 0 K. Any lower form of its own formula is ignored. These energies put the crystal 65 meV per atom above its competing phases of other formulas, so it is taken as level with them, which narrows the chemical potentials' range or fixes them. No growth is in equilibrium with so unstable a crystal. Its own atoms' chemical potentials are on average 0.07 eV higher than those that are used, and one element's may be many times that, which could shift a limit either way.", "p-type limit: 1.48 eV, counted from the valence-band top into the gap. With the Fermi level there, Al on Be (+) costs nothing. This is with chemical potentials, counted from the elements at 0 K, of −5.81 eV for La, −2.12 eV for Be, −2.97 eV for Al and −0.32 eV for S, in equilibrium with solid BeS from the Materials Project, solid La₂S₃ from the Materials Project, solid La₉Al₅S₂₁ from the Materials Project and solid La₁₀S₁₉ from the Materials Project.", "In that growth, with the Fermi level at the valence-band top, the formation energies, in the order in which the donors would pin it, are −1.48 eV for Al on Be (+), −1.11 eV for interstitial Be (2+), −1.24 eV for interstitial Al (3+), −0.68 eV for the S vacancy (2+), −0.77 eV for S on Be (4+), −0.44 eV for Be on S (4+), −0.13 eV for Al on S (5+), −0.01 eV for S on Be (3+, spin 1/2), 0.47 eV for La on S (5+), 0.81 eV for Al on S (4+, spin 1/2), 0.66 eV for interstitial La (3+), 1.07 eV for Be on S (3+, spin 1/2), 0.81 eV for S on Be (2+), 1.82 eV for La on S (4+, spin 1/2), 0.93 eV for interstitial Al (2+, spin 1/2), 1.51 eV for Al on S (3+), 3.47 eV for La on S (3+, spin 1), 2.59 eV for Be on S (2+), 2.65 eV for interstitial La (2+, spin 1/2), 1.56 eV for S on La (+), 1.65 eV for S on Al (+), 1.70 eV for S on Be (+, spin 1/2), 3.49 eV for Al on S (2+, spin 1/2), 5.58 eV for La on S (2+, spin 1/2), 5.85 eV for Al on S (+) and 7.23 eV for La on S (+). For a lower form of Be on S (4+) and a lower form of Al on S (5+) there is only a rough estimate from PBEsol, by which each would pin the Fermi level later. Al on Be (+) has 4 S at 2.20 to 2.23 Å, where Be had 4 S at 2.10 to 2.13 Å.", "n-type limit: 0.87 eV, counted from the conduction-band bottom into the gap. With the Fermi level there, the Al vacancy (3−) costs nothing. This is with chemical potentials, counted from the elements at 0 K, of −2.83 eV for La, −0.14 eV for Be, 0.00 eV for Al and −2.31 eV for S, in equilibrium with elemental Al, solid BeS from the Materials Project, solid La₂S₃ from the Materials Project and solid La₉Al₅S₂₁ from the Materials Project.", "In that growth, with the Fermi level at the conduction-band bottom, the formation energies, in the order in which the acceptors would pin it, are −2.62 eV for the Al vacancy (3−), −0.32 eV for Be on Al (−), 0.20 eV for the La vacancy (3−), 0.41 eV for the Be vacancy (2−), 0.55 eV for the S vacancy (2−), 0.45 eV for Be on La (−), 1.39 eV for Al on S (3−), 1.89 eV for Be on S (4−), 1.76 eV for Be on S (3−, spin 1/2), 3.71 eV for S on La (5−), 1.49 eV for Al on S (2−, spin 1/2), 3.59 eV for S on Be (4−), 3.68 eV for La on S (4−, spin 1/2), 1.97 eV for Be on S (2−, spin 1), 2.00 eV for interstitial S (2−), 3.23 eV for S on La (3−), 2.19 eV for the La vacancy (2−, spin 1/2), 3.46 eV for La on S (3−, spin 1), 1.26 eV for the S vacancy (−, spin 1/2), 3.89 eV for S on Be (3−, spin 1/2), 3.42 eV for S on Be (2−), 3.49 eV for La on S (2−, spin 1/2), 1.95 eV for Al on S (−), 4.14 eV for S on La (2−, spin 1/2), 2.22 eV for Be on S (−, spin 1/2), 2.48 eV for the Be vacancy (−, spin 1/2), 2.91 eV for interstitial S (−, spin 1/2), 3.66 eV for La on S (−), 4.98 eV for S on Be (−, spin 1/2) and 5.44 eV for S on La (−). Where a defect costs more at a greater charge, by these energies it never takes that charge with the Fermi level in the gap. For a lower form of S on La (5−) there is only a rough estimate from PBEsol, by which it would pin the Fermi level later. Around the Al vacancy (3−), its 6 nearest S (at first 2.41 to 2.46 Å away) move about 0.2 Å outwards.", "HSE06 often falls short in a gap this wide. DD-RSH-CAM, a hybrid whose exact exchange follows the crystal's screening in r²SCAN, puts the band edges 3.3 eV apart, by our DFT code and without spin–orbit coupling. With its edges in place of HSE06's, the same defects would give a p-type limit of 1.60 eV and an n-type limit of 1.08 eV. In our tests on four oxides and nitrides, published n-type limits lay within about 0.2 eV of DD-RSH-CAM's, and three p-type ones between the two hybrids'.", "S on La (3+), S on La (2+), S on Al (3+) and S on Al (2+) are left out, since each doesn't hold that charge here, and takes electrons from the valence band or from distant atoms. S on La (4−) is left out, since it doesn't hold that charge here, and gives electrons to the conduction band or to distant atoms. Whether a defect holds a charge was tested only in PBEsol or r²SCAN, so a state that is left out might be held with the Fermi level between r²SCAN's band edge and HSE06's.", "The remaining notes are on the crystal's structure and ground state.", "The crystal lies 66 meV per atom above another structure of this formula, one from the Materials Project in space group P6_3 too but with its atoms arranged differently."]}, "run_times": {"this_property": ["Our DFT code, r²SCAN single point (24 atoms, 36 k-points): 31 s on 4 vCPUs (Intel Xeon).", "Our DFT code, HSE06 single point with band energies (24 atoms, 36 k-points, bands at 2 k-points): 1.7 min on 32 vCPUs (AMD EPYC).", "Our DFT code, r²SCAN single point with band energies (24 atoms, 45 k-points, bands at 4 k-points): 39 s on 4 vCPUs (Intel Xeon).", "Our DFT code, r²SCAN DFPT Γ-point phonons, permittivity and Born charges with their ground state (24 atoms, 45 k-points, further k-points of its own for the field's response): 2.8 min on 16 vCPUs (Intel Xeon).", "pydefect, finite-size charge corrections, 222 runs: 1 to 3 s each on 4 vCPUs, summing to 7.2 min.", "Our DFT code, r²SCAN DFPT permittivity and Born charges with their ground state (24 atoms, 45 k-points, further k-points of its own for the field's response): 23 s on 16 vCPUs (AMD EPYC).", "Our DFT code, RPA@r²SCAN dielectric matrix at one q-point with its ground state (24 atoms, 2 k-points, 2,250 empty bands, 100 eV screening cutoff): 2.0 min on 16 vCPUs (Intel Xeon).", "Our DFT code, DD-RSH-CAM single point (24 atoms, 36 k-points): 75 s on 32 vCPUs (AMD EPYC).", "Our DFT code, DD-RSH-CAM's screened stand-in single point with band energies (24 atoms, 36 k-points, bands at 2 k-points): 99 s on 32 vCPUs (AMD EPYC).", "Its runs, timed or not, include those on the perfect crystal, and any on an element, but not those behind its hull of competing phases."]}}